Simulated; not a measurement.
{"formula": "KGaMo2O8", "space_group": "C2/c", "property": "refractive index and optical absorption", "method": {"name": "r²SCAN by independent particles, moved to HSE06's gap, without excitons, local fields, phonons or spin–orbit coupling", "program": "dft", "known_error": "In our tests on 54 crystals with direct gaps over 1.2 eV, it missed the refractive index measured below the gap by 3% on average, while Abbe numbers were about a quarter too high, and absorption near the edge was often only half the measured."}, "notes": ["The onsets share the error of HSE06's gap. In our tests on 35 oxides of early transition metals to which it gave over 4 eV, HSE06's gap was always wider than the measured one, mostly an edge of absorption, by 1.0 eV on average.", "Coordinates of k are in the reciprocal axes of the conventional cell.", "The remaining notes are on the crystal's structure and ground state.", "In a wide-gap oxide of Ti, V, Nb, Ta, Mo or W, the gap in r²SCAN is typically 0 to 15% below the measured edge of absorption, by our tests."], "values": {"refractive_index_at_long_wavelengths": 1.85, "electronic_permittivity": 3.44, "refractive_index_at_589_nm": 1.89, "refractive_index_at_589_nm_by_polarisation": {"at 8° from c": 1.88, "along b": 1.89, "nearly perpendicular to the bc plane": 1.92}, "birefringence_at_long_wavelengths": 0.038, "birefringence_at_589_nm": 0.039, "abbe_number": 31, "onset_of_direct_absorption_at_1_per_μm_eV": 5.48, "onset_above_band_gap_eV": 0.1, "onset_of_direct_absorption_at_10_per_μm_eV": 5.63, "direct_absorption_at_589_nm_per_μm": 0, "efficiency_of_an_ideal_solar_cell_0.5_μm_thick_by_direct_absorption_percent": 0.0}, "structure": {"cell": {"a": 17.603, "b": 5.669, "c": 8.969, "beta": 119.07}, "sites": [["K", "4e", 0, 0.6775, 0.25], ["Ga", "4c", 0.25, 0.25, 0], ["Mo", "8f", 0.1509, 0.2249, 0.2684], ["O", "8f", 0.0475, 0.2822, 0.1074], ["O", "8f", 0.1479, 0.0588, 0.8556], ["O", "8f", 0.1793, 0.4561, 0.4234], ["O", "8f", 0.2235, 0.2197, 0.1857]], "relaxed_in": "r²SCAN", "starting_structure": "a guess, made by putting other elements into another crystal's structure, and relaxing or resizing it with learned potentials"}, "ground_state": {"method": "r²SCAN", "program": "dft", "energy_above_hull_meV_per_atom": 0, "magnetic_order": "none"}, "notes_on_the_results": {"notes": ["Every transition is moved up by 1.10 eV, which makes the least direct gap 5.48 eV, as in HSE06. The band gap in HSE06 is 5.38 eV, and without phonons nothing is absorbed between the two.", "The transition across r²SCAN's least direct gap, at a point near k = (0.27, 0.37, 0.07), is weak: its Kane energy 2|p|²/m is 0.18 eV, as a mean over polarisations. The first transition at that point whose mean Kane energy is 1 eV or more lies 0.74 eV higher.", "Some polarisation reaches 1 per μm at 5.48 eV, and at 5.57 eV all of them do, a spread of 0.09 eV. The first polarisation lies nearly perpendicular to the ab plane and the last along b, 90° apart.", "Up to 12 eV, the mean ε₂, smoothed by 0.1 eV, has peaks of 7.3 at 6.3 eV, 4.9 at 8.3 eV and 4.9 at 9.3 eV."]}, "run_times": {"this_property": ["HSE06 single point with band energies (24 atoms, 16 k-points, bands at 6 k-points): 30 s on 16 vCPUs (Intel Xeon).", "r²SCAN single point with independent-particle optics (24 atoms, 50 k-points, 198 bands, k·p interpolation between the k-points): 2.3 min on 4 vCPUs (Intel Xeon).", "r²SCAN single point with independent-particle optics (24 atoms, 50 k-points, 1 k-point for the optics, 65 empty bands): 53 s on 4 vCPUs (Intel Xeon).", "Together these used 21 vCPU-minutes."]}}